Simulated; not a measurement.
{"formula": "LiSrPO4", "space_group": "P6_1", "property": "Pockels effect", "method": {"name": "r²SCAN perturbation theory for χ⁽²⁾, the Raman tensors, the Born charges and the vibrations at Γ, in a clamped cell at 0 K and at low optical frequency", "program": "The DFT code, with our own scripts for combining those by Veithen, Gonze and Ghosez's formula", "known_error": "In our tests on ten bulk crystals with gaps over 1.5 eV in r²SCAN, a main entry was typically 16% from the measured one and 0.6 to 1.3 times it, but three or four times off against films of AlN and GaN, and other entries were rougher."}, "notes": ["r is in Voigt's notation, with x along a and z along c. Symmetry gives the entries that aren't listed, and all change sign in the inverted crystal.", "Each largest value is over all polarisations of the light and directions of the field. The field's sense, which isn't given, is the one that makes r positive, and its parts' signs follow that.", "A field E changes the refractive index n by −n³rE/2.", "The remaining notes are on the crystal's structure and ground state.", "The gap in r²SCAN is typically 20 to 30% too narrow, by our tests."], "values": {"largest_r_pm_per_V": 1.1, "largest_n3r_pm_per_V": 4.69, "largest_n3r_over_the_permittivity_along_the_field_pm_per_V": 0.63, "of_the_largest_r": {"light_polarised": "along c", "field": "along c", "electrons_part_pm_per_V": 0.54, "ions_part_pm_per_V": 0.56, "clamped_permittivity_along_the_field": 7.49, "vibrations_that_give_most": [{"frequency_cm-1": 186, "part_pm_per_V": -0.3, "kinetic_energy": "49% on Sr, 36% on O and 13% on P"}, {"frequency_cm-1": 375, "part_pm_per_V": 0.29, "kinetic_energy": "88% on Li and 11% on O"}, {"frequency_cm-1": 139, "part_pm_per_V": 0.19, "kinetic_energy": "62% on O and 29% on Sr"}]}, "r_pm_per_V": {"r33": 1.1, "r51": 0.25, "r13": -0.15, "r41": -0.15}, "electrons_parts_pm_per_V": {"r33": 0.54, "r51": -0.14, "r13": -0.14, "r41": 0.0}, "ions_parts_pm_per_V": {"r33": 0.56, "r51": 0.39, "r13": -0.01, "r41": -0.15}, "refractive_indices_for_light_polarised": {"across c": 1.615, "along c": 1.623}}, "structure": {"cell": {"a": 4.99, "c": 24.661}, "sites": [["Li", "6a", 0.2802, 0.6108, 0], ["Sr", "6a", 0.0013, 0.0116, 0.3905], ["P", "6a", 0.2918, 0.6801, 0.8005], ["O", "6a", 0.0269, 0.3389, 0.3055], ["O", "6a", 0.0949, 0.6003, 0.1776], ["O", "6a", 0.1032, 0.7499, 0.4742], ["O", "6a", 0.1911, 0.6155, 0.0771]], "relaxed_in": "r²SCAN", "starting_structure": "a calculated one from the Materials Cloud three-dimensional crystals database, as copied in the data set Massive Atomic Diversity"}, "ground_state": {"method": "r²SCAN", "program": "dft", "energy_above_hull_meV_per_atom": 13, "magnetic_order": "none"}, "notes_on_the_results": {"notes": ["The electrons' response keeps r²SCAN's own gap, which is about 5.9 eV on its k-mesh, though a mesh can miss the band edges. The cell is clamped, as above its acoustic resonances, so the part that a piezoelectric strain adds is left out.", "The product n³r is largest for about the same light and field as r.", "The ratio of n³r to the clamped permittivity along the field is largest for about the same light and field as r."]}, "run_times": {"this_property": ["r²SCAN DFPT Raman tensors and χ⁽²⁾ with their ground state (42 atoms, 16 k-points, further k-points of its own for the field's response): 3.2 min on 16 vCPUs (Intel Xeon).", "r²SCAN DFPT Γ-point phonons, permittivity and Born charges with their ground state (42 atoms, 25 k-points, further k-points of its own for the field's response): 4.6 min on 16 vCPUs (Intel Xeon).", "Together these used 2.1 vCPU-hours."]}}